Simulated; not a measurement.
{"material": "Zr₃Co on ZnO(000-1)", "family": "contacts to zinc oxide and gallium oxide", "design": {"semiconductor": "ZnO", "face": "(000-1)", "contact": "Zr3Co"}, "name": "Zr₃Co on ZnO(000-1)", "semiconductor": "ZnO", "semiconductor_face": "(000-1)", "contact": "Zr3Co", "contact_structure": "relaxed from COD 1524752", "contact_space_group": "Cmcm", "spin": "parallel moments", "terminating_element": null, "segregated_element": null, "method": "Periodic cells of alternating semiconductor and contact, each with two interfaces and its own orientation of the contact, which takes the strain. The learned potential PET-MAD chose each cell's endings and arrangement. Our DFT code then relaxed all but the semiconductor's middle in r²SCAN (PAW, 480 eV). A barrier joins r²SCAN's Fermi level to the bulk's HSE06 band edges through the electrostatic potential in that middle, with spin–orbit coupling in the valence edge. It is the named face's, and the interface energy is the mean of that face's and the opposite one's. The interface energy is against the bulk semiconductor and the strained contact, whose strain energy is the learned potential's, at the chemical potentials given, which are in the middle of any range that is left free, and against the pure element for any added atoms. That with no reservoir has each cell at the potentials that favour it least, of those that the two crystals allow. A relaxation has settled once its forces are under 0.12 eV/Å and the next step promises under 0.03 eV, or once they are under 0.35 eV/Å and two steps have gained under 0.03 eV.", "check_against_measurements": {"summary": "This method failed its comparison with measurements on such contacts. Against published electron barriers of 28 contacts on ZnO and β-Ga₂O₃, it was 0.57 eV off (root mean square), and 0.28 eV too low on average. The difference between two contacts was 0.75 eV off, which is worse than the 0.25 eV of predicting none, as it makes barriers vary with the metal far more than measured ones do. Compounds and interface energies are unchecked. That comparison came before the search was made to favour stoichiometric faces, and a rerun of most of its cases was still worse than predicting none. The calculated gaps of ZnO and β-Ga₂O₃ are only 2.50 and 4.19 eV, against a measured 3.35 (as quoted in Allen's thesis, University of Canterbury, 2008) and 4.88 (as quoted by Mock et al., Physical Review B 96, 245205, 2017), so hole barriers are probably too low. So these values are this method's, and aren't known to be a real contact's.", "properties": {}}, "notes": ["on this polar face the barrier is rough, as the potential's slope in the semiconductor's middle is followed in a straight line to the face", "every interface is clean and at 0 K; the search lets the outer 3 to 4 Å of each crystal mix, which for a reactive metal can take up most or all of the contact, as that may be only 11 Å thick", "the search is short and can miss the lowest arrangement, and the barriers have no image lowering or band bending", "the k-mesh is shifted to leave out the zone's centre, so states at a band's very edge aren't sampled; a negative barrier means that the Fermi level lies in the band, and its size is rough", "VASP supplied the band edges' small steps from the k-mesh to the true extrema, and the spin–orbit shift", "in choosing the cells, any more or less O than a stoichiometric face has was priced at whichever end of the semiconductor's range of chemical potentials favours it least", "the learned potential has no spin; in r²SCAN the moments were set parallel and no other order was tried, though the real crystal may be antiferromagnetic or nonmagnetic", "the search could add or remove outer atoms, so the element that meets the contact needn't be the one that usually ends this face"], "caution": "Some of these results are doubtful; see the notes after them.", "electron_barrier_eV": -0.07, "hole_barrier_eV": 2.57, "hse06_band_gap_eV": 2.5, "interface_energy_J_per_m2": -4.8, "interface_energy_with_no_reservoir_J_per_m2": -2.77, "values_are": "means over the cells", "cells_without_a_result": 0, "barrier_standard_error_eV": 0.27, "barrier_standard_error_is": "from the 0.27 eV by which such a contact's cells usually scatter", "chemical_potentials_against_the_elements_eV": {"Zn": -1.64, "O": -1.64, "Zr": -0.1, "Co": -0.3}, "cells": [{"contact_face": "(001)", "contact_strains_percent": [3.8, 1.0], "area_angstrom2": 72.7, "formula": "Co12O75Zn64Zr40", "electron_barrier_eV": -0.07, "hole_barrier_eV": 2.57, "interface_energy_J_per_m2": -4.8, "rough_electron_barrier_at_the_opposite_face_eV": -0.59, "depth_of_the_deepest_atom_whose_bonding_differs_from_the_bulks_angstrom": 5.1, "k_mesh": [4, 2, 1], "largest_force_eV_per_angstrom": 0.088, "relaxation_settled": true, "thickest_mixed_layer_angstrom": 3.9, "contact_atoms": 52, "contact_atoms_over_3.6_angstrom_from_the_semiconductors": 19, "structure_from_the_learned_potential": {"lattice_angstrom": [[6.478, 0.0, 0.0], [0.0, 11.219, 0.0], [-0.021, -2.192, 36.539]], "species": ["O", "Co", "Co", "Co", "Co", "Zr", "O", "O", "Zr", "Zr", "Zr", "O", "O", "O", "O", "Zr", "Zr", "Zr", "Zr", "O", "O", "O", "O", "O", "O", "Zn", "Zn", "Zn", "O", "O", "O", "O", "Zn", "Zn", "Zn", "Zn", "Zn", "Zn", "Zn", "Zn", "Zn", "Zn", "Zn", "Zn", "Zn", "O", "O", "O", "O", "O", "O", "O", "O", "Zn", "Zn", "Zn", "Zn", "Zn", "Zn", "Zn", "Zn", "O", "O", "O", "O", "O", "O", "O", "O", "Zn", "Zn", "Zn", "Zn", "Zn", "Zn", "Zn", "Zn", "O", "O", "O", "O", "O", "O", "O", "O", "Zn", "Zn", "Zn", "Zn", "Zn", "Zn", "Zn", "Zn", "O", "O", "O", "O", "O", "O", "O", "O", "Zn", "Zn", "Zn", "Zn", "Zn", "Zn", "Zn", "Zn", "O", "O", "O", "O", "O", "O", "O", "O", "Zn", "Zn", "Zn", "Zn", "Zn", "Zn", "Zn", "Zn", "O", "O", "O", "O", "O", "O", "O", "O", "Zn", "Zn", "Zn", "Zn", "Zn", "Zn", "Zn", "Zr", "O", "O", "O", "Zn", "Zr", "O", "O", "O", "Zr", "Zr", "O", "O", "O", "O", "Zr", "Zr", "Zr", "Zr", "Zr", "Zr", "Zr", "Zr", "Co", "Co", "Co", "Co", "Zr", "Zr", "Zr", "Zr", "Zr", "Zr", "Zr", "Zr", "Co", "Co", "Co", "Co", "Zr", "Zr", "Zr", "Zr", "Zr", "Zr", "Zr", "Zr", "Zr", "Zr", "Zr", "Zr"], "cartesian_positions_angstrom": [[6.49, 1.894, -14.522], [0.037, 9.934, -12.751], [3.252, 9.913, -12.772], [4.731, 4.802, -12.567], [1.779, 4.801, -12.566], [6.494, 2.804, -11.844], [4.884, 1.522, -12.286], [1.63, 1.525, -12.286], [4.88, 8.081, -11.716], [1.64, 8.078, -11.708], [3.257, 2.74, -11.76], [6.494, 9.531, -10.767], [3.254, 9.518, -10.758], [4.877, 3.977, -10.702], [1.634, 3.978, -10.702], [4.876, 11.137, -10.823], [1.628, 11.141, -10.822], [6.492, 5.556, -10.603], [3.254, 5.587, -10.513], [3.256, 1.149, -10.275], [4.894, 6.81, -9.958], [1.616, 6.807, -9.954], [6.494, 1.185, -10.313], [6.479, 5.546, -7.683], [3.242, 5.545, -7.766], [4.875, 6.727, -7.941], [1.608, 6.726, -7.939], [-0.007, 3.575, -7.908], [4.854, 2.611, -7.517], [1.611, 2.612, -7.516], [4.847, 8.595, -7.492], [1.606, 8.595, -7.494], [3.232, 3.567, -7.895], [3.223, 9.761, -7.86], [6.462, 9.778, -7.854], [4.828, 0.595, -7.765], [1.608, 0.595, -7.755], [-0.0, 5.61, -5.544], [1.616, 8.467, -5.476], [0.004, 0.01, -5.654], [1.617, 2.758, -5.456], [3.238, 5.616, -5.557], [4.854, 8.467, -5.476], [3.243, 0.008, -5.656], [4.858, 2.756, -5.456], [4.856, 6.551, -4.99], [6.474, 9.379, -4.901], [4.863, 0.903, -4.9], [6.477, 3.744, -4.967], [1.621, 6.55, -4.991], [3.236, 9.38, -4.902], [1.628, 0.904, -4.899], [3.238, 3.75, -4.979], [4.858, 6.545, -2.929], [6.478, 9.35, -2.929], [4.858, 0.935, -2.929], [6.478, 3.74, -2.929], [1.619, 6.545, -2.929], [3.239, 9.35, -2.929], [1.619, 0.935, -2.929], [3.239, 3.74, -2.929], [0.0, 5.61, -2.296], [1.619, 8.415, -2.296], [0.0, 0.0, -2.296], [1.619, 2.805, -2.296], [3.239, 5.61, -2.296], [4.858, 8.415, -2.296], [3.239, 0.0, -2.296], [4.858, 2.805, -2.296], [0.0, 5.61, -0.316], [1.619, 8.415, -0.316], [0.0, 0.0, -0.316], [1.619, 2.805, -0.316], [3.239, 5.61, -0.316], [4.858, 8.415, -0.316], [3.239, 0.0, -0.316], [4.858, 2.805, -0.316], [4.858, 6.545, 0.316], [6.478, 9.35, 0.316], [4.858, 0.935, 0.316], [6.478, 3.74, 0.316], [1.619, 6.545, 0.316], [3.239, 9.35, 0.316], [1.619, 0.935, 0.316], [3.239, 3.74, 0.316], [4.858, 6.545, 2.296], [6.478, 9.35, 2.296], [4.858, 0.935, 2.296], [6.478, 3.74, 2.296], [1.619, 6.545, 2.296], [3.239, 9.35, 2.296], [1.619, 0.935, 2.296], [3.239, 3.74, 2.296], [0.0, 5.61, 2.929], [1.619, 8.415, 2.929], [0.0, 0.0, 2.929], [1.619, 2.805, 2.929], [3.239, 5.61, 2.929], [4.858, 8.415, 2.929], [3.239, 0.0, 2.929], [4.858, 2.805, 2.929], [-0.022, 5.626, 4.912], [1.618, 8.408, 4.89], [-0.017, -0.014, 4.892], [1.618, 2.817, 4.876], [3.258, 5.626, 4.912], [4.856, 8.378, 4.893], [3.254, -0.014, 4.892], [4.856, 2.801, 4.893], [4.858, 6.548, 5.649], [6.468, 9.331, 5.531], [4.857, 0.941, 5.536], [6.482, 3.74, 5.548], [1.618, 6.54, 5.535], [3.245, 9.331, 5.533], [1.618, 0.941, 5.48], [3.232, 3.74, 5.549], [1.619, 0.901, 7.405], [0.007, 3.743, 7.484], [3.23, 3.743, 7.485], [6.446, 9.302, 7.479], [3.263, 9.303, 7.481], [1.618, 6.551, 7.496], [4.856, 0.943, 7.507], [4.857, 6.593, 7.667], [6.481, 11.21, 8.038], [3.234, 11.21, 8.042], [4.857, 2.818, 8.129], [3.216, 5.604, 8.168], [1.616, 8.404, 8.14], [0.02, 5.604, 8.167], [1.618, 2.725, 8.279], [4.856, 8.473, 8.348], [0.369, 10.98, 9.987], [2.86, 10.978, 9.989], [4.859, 3.189, 10.037], [2.871, 5.16, 10.068], [1.609, 8.776, 10.065], [0.36, 5.161, 10.066], [4.855, 9.496, 10.15], [1.616, 2.496, 10.375], [3.46, 1.653, 10.717], [6.248, 1.655, 10.718], [1.614, 7.092, 11.092], [4.855, 5.145, 11.472], [4.853, 0.823, 12.014], [6.446, 8.879, 12.405], [1.615, 2.98, 12.375], [3.256, 8.878, 12.41], [3.119, 6.907, 12.567], [0.107, 6.905, 12.565], [1.613, 5.449, 13.265], [4.854, 2.522, 13.332], [3.414, -0.013, 13.426], [6.285, -0.015, 13.429], [1.612, 9.75, 13.45], [0.084, 3.786, 13.522], [3.147, 3.79, 13.521], [4.854, 9.461, 13.691], [4.854, 6.397, 15.297], [1.616, 6.198, 15.334], [3.206, 0.727, 15.386], [0.026, 0.724, 15.39], [4.854, 2.7, 15.371], [0.115, 8.31, 15.534], [1.613, 2.868, 15.463], [3.114, 8.308, 15.539], [3.268, 3.882, 17.0], [6.443, 3.876, 17.005], [4.857, 9.529, 16.995], [1.613, 9.63, 17.003], [3.239, 6.991, 18.132], [6.472, 6.964, 18.127], [4.857, 1.346, 18.201], [1.617, 1.351, 18.224], [3.237, 2.399, 19.91], [6.476, 2.39, 19.944], [4.916, 8.048, 19.856], [1.558, 8.055, 19.856], [3.241, 10.113, 19.819], [6.474, 10.188, 19.878], [4.856, 4.446, 19.771], [1.619, 4.464, 19.733], [3.237, 6.834, 21.37], [6.483, 6.746, 21.445], [4.861, 1.298, 21.616], [1.614, 1.304, 21.618], [3.231, 4.069, 22.652], [6.472, 3.917, 22.734], [4.88, 9.287, 22.563], [1.604, 9.3, 22.556]]}, "structure_relaxed_in_r2scan": {"lattice_angstrom": [[6.478, 0.0, 0.0], [0.0, 11.219, 0.0], [-0.009, -2.195, 36.6]], "species": ["O", "Co", "Co", "Co", "Co", "Zr", "O", "O", "Zr", "Zr", "Zr", "O", "O", "O", "O", "Zr", "Zr", "Zr", "Zr", "O", "O", "O", "O", "O", "O", "Zn", "Zn", "Zn", "O", "O", "O", "O", "Zn", "Zn", "Zn", "Zn", "Zn", "Zn", "Zn", "Zn", "Zn", "Zn", "Zn", "Zn", "Zn", "O", "O", "O", "O", "O", "O", "O", "O", "Zn", "Zn", "Zn", "Zn", "Zn", "Zn", "Zn", "Zn", "O", "O", "O", "O", "O", "O", "O", "O", "Zn", "Zn", "Zn", "Zn", "Zn", "Zn", "Zn", "Zn", "O", "O", "O", "O", "O", "O", "O", "O", "Zn", "Zn", "Zn", "Zn", "Zn", "Zn", "Zn", "Zn", "O", "O", "O", "O", "O", "O", "O", "O", "Zn", "Zn", "Zn", "Zn", "Zn", "Zn", "Zn", "Zn", "O", "O", "O", "O", "O", "O", "O", "O", "Zn", "Zn", "Zn", "Zn", "Zn", "Zn", "Zn", "Zn", "O", "O", "O", "O", "O", "O", "O", "O", "Zn", "Zn", "Zn", "Zn", "Zn", "Zn", "Zn", "Zr", "O", "O", "O", "Zn", "Zr", "O", "O", "O", "Zr", "Zr", "O", "O", "O", "O", "Zr", "Zr", "Zr", "Zr", "Zr", "Zr", "Zr", "Zr", "Co", "Co", "Co", "Co", "Zr", "Zr", "Zr", "Zr", "Zr", "Zr", "Zr", "Zr", "Co", "Co", "Co", "Co", "Zr", "Zr", "Zr", "Zr", "Zr", "Zr", "Zr", "Zr", "Zr", "Zr", "Zr", "Zr"], "cartesian_positions_angstrom": [[6.483, 2.019, -14.416], [0.016, 9.899, -12.745], [3.232, 9.894, -12.733], [4.829, 4.846, -12.569], [1.655, 4.848, -12.568], [6.482, 2.796, -11.818], [4.869, 1.559, -12.222], [1.617, 1.561, -12.22], [4.858, 8.075, -11.604], [1.626, 8.074, -11.597], [3.243, 2.78, -11.824], [6.479, 9.557, -10.662], [3.241, 9.548, -10.647], [4.874, 4.001, -10.697], [1.611, 4.001, -10.696], [4.862, 11.174, -10.71], [1.625, 11.175, -10.708], [6.48, 5.601, -10.495], [3.242, 5.597, -10.47], [3.244, 1.219, -10.263], [4.864, 6.794, -9.866], [1.619, 6.793, -9.863], [6.481, 1.234, -10.258], [6.478, 5.541, -7.66], [3.24, 5.541, -7.673], [4.862, 6.729, -7.856], [1.618, 6.728, -7.853], [0.0, 3.567, -7.919], [4.858, 2.603, -7.531], [1.619, 2.602, -7.53], [4.856, 8.59, -7.468], [1.619, 8.589, -7.467], [3.238, 3.562, -7.924], [3.236, 9.829, -7.927], [6.476, 9.812, -7.923], [4.878, 0.572, -7.863], [1.596, 0.57, -7.862], [0.001, 5.598, -5.535], [1.619, 8.497, -5.486], [0.002, 0.024, -5.692], [1.62, 2.727, -5.489], [3.24, 5.599, -5.539], [4.859, 8.497, -5.486], [3.241, 0.02, -5.689], [4.858, 2.727, -5.489], [4.858, 6.553, -4.967], [6.478, 9.392, -4.882], [4.858, 0.89, -4.887], [6.478, 3.731, -4.954], [1.621, 6.553, -4.967], [3.239, 9.39, -4.881], [1.624, 0.89, -4.887], [3.24, 3.734, -4.955], [4.858, 6.545, -2.929], [6.478, 9.35, -2.929], [4.858, 0.935, -2.929], [6.478, 3.74, -2.929], [1.619, 6.545, -2.929], [3.239, 9.35, -2.929], [1.619, 0.935, -2.929], [3.239, 3.74, -2.929], [0.0, 5.61, -2.296], [1.619, 8.415, -2.296], [0.0, 0.0, -2.296], [1.619, 2.805, -2.296], [3.239, 5.61, -2.296], [4.858, 8.415, -2.296], [3.239, 0.0, -2.296], [4.858, 2.805, -2.296], [0.0, 5.61, -0.316], [1.619, 8.415, -0.316], [0.0, 0.0, -0.316], [1.619, 2.805, -0.316], [3.239, 5.61, -0.316], [4.858, 8.415, -0.316], [3.239, 0.0, -0.316], [4.858, 2.805, -0.316], [4.858, 6.545, 0.316], [6.478, 9.35, 0.316], [4.858, 0.935, 0.316], [6.478, 3.74, 0.316], [1.619, 6.545, 0.316], [3.239, 9.35, 0.316], [1.619, 0.935, 0.316], [3.239, 3.74, 0.316], [4.858, 6.545, 2.296], [6.478, 9.35, 2.296], [4.858, 0.935, 2.296], [6.478, 3.74, 2.296], [1.619, 6.545, 2.296], [3.239, 9.35, 2.296], [1.619, 0.935, 2.296], [3.239, 3.74, 2.296], [0.0, 5.61, 2.929], [1.619, 8.415, 2.929], [0.0, 0.0, 2.929], [1.619, 2.805, 2.929], [3.239, 5.61, 2.929], [4.858, 8.415, 2.929], [3.239, 0.0, 2.929], [4.858, 2.805, 2.929], [-0.016, 5.613, 4.925], [1.619, 8.391, 4.894], [-0.011, -0.011, 4.9], [1.619, 2.81, 4.885], [3.255, 5.613, 4.925], [4.858, 8.368, 4.901], [3.25, -0.011, 4.9], [4.858, 2.806, 4.909], [4.858, 6.532, 5.622], [6.474, 9.328, 5.5], [4.858, 0.94, 5.518], [6.489, 3.729, 5.561], [1.619, 6.528, 5.538], [3.242, 9.328, 5.501], [1.619, 0.94, 5.489], [3.228, 3.729, 5.56], [1.619, 0.904, 7.438], [0.025, 3.73, 7.522], [3.214, 3.73, 7.521], [6.467, 9.298, 7.458], [3.249, 9.297, 7.458], [1.619, 6.53, 7.521], [4.858, 0.926, 7.508], [4.858, 6.546, 7.669], [6.477, 11.198, 8.015], [3.239, 11.197, 8.015], [4.858, 2.797, 8.114], [3.22, 5.587, 8.163], [1.619, 8.396, 8.118], [0.018, 5.587, 8.164], [1.619, 2.713, 8.305], [4.858, 8.442, 8.225], [0.337, 10.928, 9.976], [2.902, 10.927, 9.975], [4.857, 3.188, 10.03], [2.848, 5.179, 10.109], [1.617, 8.745, 10.078], [0.388, 5.179, 10.111], [4.859, 9.326, 10.046], [1.62, 2.478, 10.448], [3.459, 1.548, 10.724], [6.258, 1.549, 10.726], [1.614, 7.093, 11.094], [4.855, 5.181, 11.446], [4.857, 0.898, 12.138], [6.48, 8.942, 12.556], [1.62, 3.003, 12.402], [3.225, 8.94, 12.559], [3.146, 6.934, 12.638], [0.084, 6.935, 12.638], [1.616, 5.47, 13.274], [4.853, 2.659, 13.156], [3.444, 0.042, 13.514], [6.265, 0.039, 13.517], [1.614, 9.698, 13.686], [0.097, 3.876, 13.61], [3.136, 3.878, 13.614], [4.853, 9.442, 13.83], [4.855, 6.31, 15.299], [1.615, 6.232, 15.366], [3.188, 0.795, 15.442], [0.04, 0.787, 15.45], [4.86, 2.864, 15.544], [0.064, 8.334, 15.706], [1.609, 2.914, 15.559], [3.169, 8.329, 15.712], [3.249, 3.996, 17.127], [6.46, 4.0, 17.137], [4.854, 9.66, 17.152], [1.616, 9.732, 17.126], [3.228, 7.061, 18.192], [6.482, 7.048, 18.19], [4.858, 1.432, 18.274], [1.606, 1.425, 18.296], [3.243, 2.498, 19.997], [6.466, 2.531, 20.024], [4.876, 8.15, 19.888], [1.596, 8.147, 19.907], [3.235, 10.255, 19.938], [6.474, 10.28, 20.007], [4.837, 4.585, 19.802], [1.633, 4.571, 19.822], [3.236, 6.885, 21.504], [6.48, 6.848, 21.509], [4.885, 1.379, 21.706], [1.591, 1.387, 21.705], [3.233, 4.122, 22.803], [6.471, 4.099, 22.831], [4.869, 9.379, 22.666], [1.598, 9.383, 22.667]]}}], "notes_on_the_results": {"notes": ["in cell 1 one or more of the contact's atoms have at least four O neighbours, as in their oxide, which the mixed layer's thickness can miss; the barrier is that of this reacted interface", "in cell 1 the two interfaces together hold much more O than the semiconductor's formula gives, as the search could add and remove atoms; a real contact with less O to draw on could have another barrier", "at electron barriers under 0.37 eV the Fermi level is inside r²SCAN's own conduction band, whose electrons may hold the barrier up", "in its cell the two crystals have mixed, so the interface isn't abrupt: the barrier there is that of the mixed layer found, and not of the contact's own crystal and face, and the interface energy includes the heat of that reaction, as far as this thin cell and short search let it go", "the search could add or remove atoms at the chemical potentials given, as if from a reservoir, and the interface energy includes what that gained; had the two crystals been their only source, with pure elements left over, the same cells would give −2.77 J/m², or less if those elements reacted in turn"]}, "run_times": ["structure search with the learned potential PET-MAD (191 atoms): 809 s on 16 vCPUs (AMD EPYC).", "r²SCAN relaxation in our DFT code (191 atoms): 4,794 s on 16 vCPUs (Intel Xeon).", "r²SCAN single point in our DFT code (191 atoms): 2,341 s on 16 vCPUs (AMD EPYC)."]}